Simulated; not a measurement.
{"formula": "CuFeS2", "space_group": "I-42d", "property": "the paramagnet's gap, local moments and mass enhancement, from its d electrons' repulsion", "method": {"name": "DFT+DMFT, starting from the crystal as relaxed in r²SCAN", "program": "w2dynamics 1.1.5; Quantum ESPRESSO 7.5; TRIQS 4.0.2", "settings": {"double_counting": "following", "kelvin": 600, "anion_u": true}, "run_in": "PBEsol+DMFT at 600 K", "in_general": "Dynamical mean-field theory solves open d shells' density–density repulsion by quantum Monte Carlo, without magnetic order, spin–orbit coupling or correlations between atoms. It starts from DFT, with a fixed U lowering anions' p levels. U is from linear response (±0.5 eV), and J 70% of the atom's. Gaps are mostly within 1 eV of measurement (Fe₂O₃'s is nearly doubled), γ within about threefold. Some Mott insulators stay metallic. Its bands are r²SCAN's, or PBEsol's if that loop fails, lets a d count run away or loses a high spin. In our tests its gaps on r²SCAN's and PBEsol's bands differed by up to about 0.8 eV, either way. On r²SCAN's its γ was lower in 9 of 10 metals, typically by 15%, and so further below measurement in 8. On r²SCAN's bands over a third of the high-spin oxides of Mn, Fe and Co didn't settle, and so got no values. On PBEsol's, the fluoride MnF₂'s gap is 2 to 4 eV too narrow. Quantum ESPRESSO gives the bands and U. TRIQS gives the orbitals and lattice sums, and w2dynamics the Monte Carlo, which TRIQS repeats. Our own scripts run the loop, fit the self-energy, and derive gaps, masses and γ."}, "structure": {"cell": {"a": 5.262, "c": 10.398}, "sites": [["Cu", "4a", 0, 0, 0], ["Fe", "4b", 0, 0, 0.5], ["S", "8d", 0.2548, 0.25, 0.125]], "relaxed_in": "r²SCAN", "starting_structure": "a measured one from the Crystallography Open Database"}, "values": {"paramagnet's_state_by_DMFT_(insulator_semimetal_bad_metal_damped_metal_or_Fermi_liquid)": null, "paramagnet's_gap_by_DMFT_in_eV": null, "magnetic_ions'_share_of_the_states_at_the_poorer_edge_of_the_gap_by_DMFT_taken_as_0_if_there_is_no_gap_or_a_wide_band_sets_it_in_%": null, "mass_enhancement_by_DMFT": null, "electronic_heat_capacity_coefficient_γ_by_DMFT_per_formula_unit_in_mJ/(mol_K²)": null, "paramagnet's_largest_lasting_local_moment_along_one_axis_by_DMFT_in_μB": null, "largest_instantaneous_local_moment_along_one_axis_by_DMFT_in_μB": null}, "notes_on_the_results": {"notes": ["DFT+DMFT of the paramagnet at 600 K, by w2dynamics and TRIQS on Quantum ESPRESSO's PBEsol bands without spin. The p levels are lowered by a fixed U, from linear response in other compounds: 3 eV on S. The d shells have U from linear response and J at 70% of the free atom's: 8.9 and 0.98 eV for Cu; 6.6 and 0.82 eV for Fe. r²SCAN's bands were tried first, but a d shell's count ran away from theirs. The same happens on PBEsol's.", "The paramagnet is an insulator, with a gap of 2.7 eV, where the bands have none. A wide band with few states sets that gap. The main bodies of states begin 3.2 eV apart, and are 4% Cu d and 26% Fe d on the filled side and 0% Cu d and 87% Fe d on the empty one.", "Fe's d shell went from 6.78 electrons in the bands to 5.26, far further than the density would allow if it were recalculated. So the numbers here are in doubt, and none counts as a result.", "Cu's d shell holds 9.97 electrons with its share of the bonds (9.66 in the bands), and that number fluctuates by ±0.16. Electrons in each orbital, lowest level first (x lies along a, and z at right angles to a and b): e (dz²) 2.00; e (dx²−y²) 2.00; t₂ (dxz and dyz) 1.99 × 2; t₂ (dxy) 1.99.", "Cu's moment is 0.16 μB at any instant, as a root mean square along one axis, and 0.00 μB of that lasts rather than being screened. Its d states peak at about −7.9 eV from the middle of the gap.", "Fe's d shell holds 5.26 electrons with its share of the bonds (6.78 in the bands), and that number fluctuates by ±0.52. Electrons in each orbital, lowest level first (x lies along a, and z at right angles to a and b): e (dx²−y²) 1.03; e (dz²) 1.02; t₂ (dxy) 1.07; t₂ (dxz and dyz) 1.07 × 2.", "Fe's moment is 4.68 μB at any instant, as a root mean square along one axis, and 4.65 μB of that lasts rather than being screened. Its d states peak at about −3.6 and +1.9 eV from the middle of the gap. Peaks that lie over 1 eV away are rough, and may merge. A broad band may give none, though it holds many states. The gap is found from a self-energy that is continued from imaginary frequencies, so gaps that differ by under about 0.4 eV may differ only by noise."]}, "run_times": {"this_calculation": ["Quantum ESPRESSO, DFPT@PBEsol linear-response Hubbard U with its ground state (8 atoms, 2 perturbed atoms, coarse k- and q-meshes): 14 min on 16 vCPUs (AMD EPYC)."]}}